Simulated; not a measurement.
{"formula": "Mg3ZnO4", "space_group": "Pmmm", "property": "point defect", "of": {"defect": "Zn vacancy"}, "method": {"name": "HSE06 supercell at one k-point, with the atoms held where r²SCAN left them after a search in PBEsol, and corrected for its size", "program": "VASP 6.6.1, with our DFT code for the band gap and the permittivities, and pydefect 0.10.1 for the correction", "known_error": "This sort of defect wasn't checked systematically, but donors' levels deeper than 0.1 eV were 0.3 eV from measured ones on average, and anion vacancies' 0.5 eV; it binds localised holes less deeply than our study in r²SCAN, by up to 2 eV in the widest gaps."}, "notes": ["Charges from +2 to −2 were calculated, in a supercell of 96 atoms whose images lie 10.3 Å apart. There, at one mean-value k-point, away from Γ, VASP relaxed 29 defect structures with PBEsol, and then, with r²SCAN, the best at each charge that the defect held. A relaxation stops, often at its first step in the second functional, once it is predicted to gain under 4 meV more in the first or 8 meV in the second, and that gain is counted. One that runs out of steps may have up to 50 meV left. The size correction (after Kumagai and Oba) uses a static permittivity of 11.9 to 13.0 by axis.", "At a charge of 0 or above, the vacancy's holes can bond the anions around it in many ways. So further starting structures brought those anions together, or moved one towards the empty site. The most promising new structures, if any, were also relaxed in r²SCAN, and count where it finds them clearly lower. A still lower one isn't ruled out.", "Only the nearest neighbours are listed, so longer bonds may be left out.", "The remaining notes are on the crystal's structure and ground state.", "The gap in r²SCAN is typically 20 to 30% too narrow, by our tests."], "caution": "Some of these results are doubtful; see the notes after them.", "values": {"host_band_gap_eV": 4.88, "stable_charges": null, "transition_levels": [{"charges": "+2/0", "above_valence_band_eV": null, "below_conduction_band_eV": null}, {"charges": "0/-1", "above_valence_band_eV": null, "below_conduction_band_eV": null}, {"charges": "-1/-2", "above_valence_band_eV": 0.61, "below_conduction_band_eV": 4.27}]}, "structure": {"cell": {"a": 2.988, "b": 4.219, "c": 5.968}, "sites": [["Mg", "1a", 0, 0, 0], ["Mg", "2t", 0.5, 0.5, 0.2501], ["Zn", "1c", 0, 0, 0.5], ["O", "1e", 0, 0.5, 0], ["O", "1g", 0, 0.5, 0.5], ["O", "2s", 0.5, 0, 0.2447]], "relaxed_in": "r²SCAN", "starting_structure": "a calculated one from the Alexandria database"}, "ground_state": {"method": "r²SCAN", "program": "our DFT code", "energy_above_hull_meV_per_atom": 23, "magnetic_order": "none"}, "notes_on_the_results": {"notes": ["VASP then ran HSE06 on three of the defect's structures and on the perfect cell, with the atoms held. Those are the states that were stable in r²SCAN or might become so, and the hybrid hasn't tested any other charge. The valence-band top is the perfect cell's highest level, moved by r²SCAN's step from its k-point to the true top, and the gap of 4.9 eV is HSE06's by our DFT code.", "As the Fermi level rises through the gap, the defect's charge seems to go from +2 to 0, then −1, then −2. (+2/0) isn't settled: at a charge of 0, a further hole may well be held like the one before it, but this method can't show by how much. The charge of +2 may not be stable at all, since the state at a charge of 0 may lie lower. (0/−1) isn't settled: at a charge of 0, a further hole may well be held like the one before it, but this method can't show by how much. (−1/−2) lies 0.61 eV above the valence-band top and 4.27 eV below the conduction-band bottom.", "Counting from the valence-band top, the study from r²SCAN's energies, in the same gap, has (0/−1) not settled; (−1/−2) at 1.27 eV. That study's energy at a charge of −1 isn't plain r²SCAN's, whose self-interaction tends to spread a carrier. The trapped hole's energy is taken from its orbital, as calculated in the same structure without that carrier.", "At a charge of −2, its 6 nearest O (at first 2.13 Å away) move about 0.1 Å outwards. At a charge of −1, with one unpaired electron and 40% of the atoms' spin on one O, its 6 nearest O (at first 2.13 Å away) move about 0.1 Å outwards. At a charge of +2, one O atom nearby moves 1.8 Å, into the empty site, and then has 2 O at 1.49 to 1.54 Å.", "At a charge of +2, HSE06 leaves a force of 1.5 eV/Å, net of any in the perfect cell, on an atom, so that state might gain up to some tenths of an eV by relaxing. At a charge of −1 a carrier has a wide orbital, which in so small a cell gains up to 0.14 eV too much by exchange with itself, so it may be bound that much less. With self-interaction taken out, the study in r²SCAN traps a hole 1.27 eV from the valence-band top, at a charge of −1. Methods can differ by half an eV or more on such a carrier, even on one structure.", "These further numbers aren't settled. By HSE06's own states, at +2, −1 and −2, (+2/−1) lies 0.09 eV above the valence-band top. The energy of so spread a hole depends on the cell. At its one k-point, the perfect crystal's highest filled level lies 0.17 eV below the valence-band top, and the hole gains up to 0.14 eV by exchange with itself.", "HSE06 often makes so wide a gap too narrow, by a few tenths of an eV or, in the widest, by over 2 eV, so levels may lie further from one edge or both than is given, and one just inside the true gap may be missed.", "Another form of this crystal is 1 meV per atom lower, so this one may be unstable to a distortion that this supercell can't hold."]}, "run_times": {"this_property": ["Our DFT code, r²SCAN single point (8 atoms, 120 k-points): 6 s on 4 vCPUs (AMD EPYC).", "Our DFT code, HSE06 single point with band energies (8 atoms, 108 k-points, bands at 4 k-points): 30 s on 16 vCPUs (AMD EPYC).", "Our DFT code, r²SCAN single point with band energies (8 atoms, 256 k-points, bands at 4 k-points): 6 s on 4 vCPUs (AMD EPYC).", "Our DFT code, r²SCAN DFPT Γ-point phonons, permittivity and Born charges with their ground state (8 atoms, 120 k-points, further k-points of its own for the field's response): 13 s on 16 vCPUs (AMD EPYC).", "pydefect, finite-size charge corrections, 31 runs: 1 to 3 s each on 4 vCPUs, summing to 63 s.", "Its runs, timed or not, include those on the perfect crystal, and the semilocal search for the defect's structures."]}}